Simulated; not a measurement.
{"conductor": "Ru (hcp)", "grain_boundary": "asymmetric 86° boundary (8 -9 1 5)/(4 -3 -1 -15)", "guest": "O", "series": ["One O atom in each repeat of the asymmetric 86° boundary (8 -9 1 5)/(4 -3 -1 -15) of Ru (hcp)"], "method_of_the_energies": "Plane-wave PAW DFT in our DFT code, at 0 K, without vibrations or spin–orbit coupling. The periodic cell has 234 atoms, and two boundaries about 16 Å apart, which an inversion makes alike. r²SCAN relaxed its atoms (to 0.015 eV/Å, on a coarser mesh, and without the program's test for saddles) and its third vector. The energies are single points on a mesh of 20 k-points in the whole zone, in a single layer along the normal, with a Gaussian smearing of 0.15 eV extrapolated to none, and with the search for lower electronic states on. Those in PBEsol and RPBE are on r²SCAN's structures, scaled evenly to each method's own bulk volume. The plane waves fade out smoothly around 540 eV in r²SCAN, 510 eV in PBEsol and 510 eV in RPBE. The segregation energy is the cost of moving the guest to the boundary from the perfect crystal, so a negative one favours the boundary. In the perfect crystal the guest has the lowest of 3 forms that r²SCAN relaxed, in holes that a learned potential proposed or in an atom's place. That cell is fixed, and has 144 sites and 66 k-points. Any of the host's atoms that are gained or lost count at the bulk's energy. The clean boundary has the same cutoffs and k-points.", "method_of_the_resistance": "Landauer transmission at zero bias between two semi-infinite perfect crystals, from plane-wave PAW DFT in our DFT code, in r²SCAN, PBEsol and LAK (the meta-GGA of Lebeda, Aschebrock and Kümmel), all on one structure. The junction's potential comes from a slab of 350 atoms, with about 15 Å or more of each crystal, k-points that span 38 Å or more, a Gaussian smearing of 0.1 eV and no search for lower electronic states. Each crystal's potential comes from a bulk run of its own. The plane waves fade out smoothly around 540 eV in r²SCAN, 510 eV in PBEsol and 570 eV in LAK. The conductance per area, G, is averaged over the electrons' energies at 300 K, with the atoms at rest, and is summed over 52 inequivalent k-points in r²SCAN, on a fixed mesh of 10×10. With G₁ and G₂ the perfect crystals' ballistic conductances, the specific resistance is 1/G − (1/G₁ + 1/G₂)/2, a formula that takes the arriving electrons' directions to be randomised. 1 fΩ m² is 10⁻¹⁵ Ω m². The junction is one boundary of the periodic cell, cut midway to the next on each side, and not relaxed again. The program's second, refined self-consistent run was left out.", "structure_found_by": "The clean boundary is the lowest that r²SCAN relaxed after a search on learned potentials. The learned potential PET-MAD relaxed one O atom in each of 161 of the boundary's holes, which gave 143 unlike sites that lie within 4 Å of its plane and beside a disturbed atom. This series takes that potential's three lowest, and others spread evenly over its ranks. This one was number 11 from the lowest, and r²SCAN relaxed it, with no annealing. The guests repeat with the cell.", "tests": "For three lone O and C atoms at such boundaries in Ru and Cu, finer meshes at the boundary changed the segregation energy by at most 0.025 eV (2.5%). A finer sum over k-points, with 15 Å of each crystal in place of 11, changed the added resistance by at most 3% of itself. Thicker grains weren't tested with a guest. Without one, grains about 1.7 times as thick changed the resistance by 7% in MoSi2, by 4% in Cu and by under 2% in seven other conductors. On 15 ordered grain boundaries in 11 conductors, 25 Å of each crystal in the slab changed the resistance by at most 0.5%. As a second code, SIESTA with TBtrans repeated 21 of our smaller general boundaries and faults in PBEsol, on the same structures and by the same formula. Of those, 9 had guests, and all were drawn at random. Our DFT code's whole resistance differed from SIESTA's by a median 0.9%, and by at most 19%.", "lab_check": "We found no usable measurement of what a known amount of an impurity adds to a boundary's resistance. On elemental metals' clean boundaries this method missed its lab check, as in earlier studies, since real polycrystals resisted up to several times as much. These energies haven't been compared with measurements.", "geometry": {"chosen": "At random, from the boundaries with unlike planes on the two sides that fit a small periodic cell, are turned by over 15° and lie over 10° from a symmetric one. It stands for a general boundary, but isn't a draw from a real film's.", "lower grain": {"plane": "(8 -9 1 5)", "along_x": "[0 -1 1 -2]"}, "upper grain": {"plane": "(4 -3 -1 -15)", "along_x": "[-2 -5 7 0]"}, "disorientation_deg": 86, "that_smallest_equivalent_rotation's_axis_from_the_boundary's_normal_deg": 52, "largest_strain_of_either_grain_in_the_plane_percent": 0.14, "r²SCAN_lattice_constants_A": [2.704, 2.704, 4.262]}, "guests_per_nm2": 0.97, "segregation_energy_eV": {"r²SCAN": -1.83, "PBEsol": -1.93, "RPBE": -1.71}, "resistance": {"r²SCAN": {"specific_resistance_fOhm_m2": 0.806, "conductance_per_fOhm_m2": 0.7064, "perfect_crystal's_ballistic_conductance_per_fOhm_m2": {"lower grain": 1.53, "upper grain": 1.76}, "percent_of_channels_reflected": {"lower grain": 54.0, "upper grain": 59.9}, "percent_that_must_reflect_for_want_of_a_channel_at_the_same_wavevector_of_this_cell": {"lower grain": 0.0, "upper grain": 13.0}, "change_in_the_resistance_on_every_other_k_point_percent": 0.7}, "PBEsol": {"specific_resistance_fOhm_m2": 0.808, "conductance_per_fOhm_m2": 0.7041, "perfect_crystal's_ballistic_conductance_per_fOhm_m2": {"lower grain": 1.53, "upper grain": 1.75}, "percent_of_channels_reflected": {"lower grain": 53.9, "upper grain": 59.8}, "percent_that_must_reflect_for_want_of_a_channel_at_the_same_wavevector_of_this_cell": {"lower grain": 0.0, "upper grain": 13.0}, "change_in_the_resistance_on_every_other_k_point_percent": 0.6}, "LAK": {"specific_resistance_fOhm_m2": 0.813, "conductance_per_fOhm_m2": 0.7037, "perfect_crystal's_ballistic_conductance_per_fOhm_m2": {"lower grain": 1.54, "upper grain": 1.77}, "percent_of_channels_reflected": {"lower grain": 54.2, "upper grain": 60.2}, "percent_that_must_reflect_for_want_of_a_channel_at_the_same_wavevector_of_this_cell": {"lower grain": 0.0, "upper grain": 13.0}, "change_in_the_resistance_on_every_other_k_point_percent": 0.7}}, "its_range_across_methods_as_percent_of_their_mean": 0.9, "resistivity_that_one_such_boundary_across_a_line_every_10_nm_would_add_uOhm_cm": {"r²SCAN": 8.06, "PBEsol": 8.08, "LAK": 8.13}, "the_clean_boundary": {"r²SCAN_energy_J_m2": 2.27, "specific_resistance_fOhm_m2": {"r²SCAN": 0.814, "PBEsol": 0.816, "LAK": 0.822}}, "added_resistance": {"fOhm_m2": {"r²SCAN": -0.008, "PBEsol": -0.008, "LAK": -0.009}, "as_percent_of_the_clean": {"r²SCAN": -1.0, "PBEsol": -1.0, "LAK": -1.1}, "agreement": "It's within our margin of 1.5% in every method.", "fOhm_m2_on_every_other_k_point": {"r²SCAN": -0.009, "PBEsol": -0.008, "LAK": -0.01}}, "the_boundary": {"about": "In r²SCAN, against the perfect crystal with as many atoms. An atom is disturbed if its dozen or so nearest neighbours lie, as a root mean square, over 0.26 Å from their places on either side. Those counts, the distances and the holes are of the host's atoms alone. A guest's neighbours reach to 1.25 times its shortest bond to another element, allowing for the atoms' sizes.", "guests": [{"height_over_the_boundary's_plane_A": 0.2, "neighbours_A": [["Ru", 2.01], ["Ru", 2.02], ["Ru", 2.06], ["Ru", 2.09], ["Ru", 2.37]], "Voronoi_volume_A3": 10.9, "Bader_charge_e": -1.01}], "the_guest_in_the_bulk": {"sort": "an added atom", "neighbours_A": [["Ru", 1.88], ["Ru", 1.91], ["Ru", 1.91], ["Ru", 1.91]], "Voronoi_volume_A3": 9.9, "Bader_charge_e": -0.98}, "farthest_that_a_host_atom_moved_A": 0.34, "with_the_guests": {"repeat's_area_A2": 103.6, "excess_volume_A3_per_A2": 0.39, "disturbed_atoms_per_nm2": 38.6, "thickness_of_their_layer_A": 6.8, "change_in_pairs_within_3.24_A_per_nm2": {"Ru–Ru": -18.3}, "shortest_distances_A": {"Ru–Ru": {"here": 2.39, "in_the_bulk": 2.64}}, "roomiest_hole's_distance_to_its_atoms_A": {"here": 2.18, "in_the_bulk": 1.89}}, "clean": {"repeat's_area_A2": 103.6, "excess_volume_A3_per_A2": 0.33, "disturbed_atoms_per_nm2": 38.6, "thickness_of_their_layer_A": 6.7, "change_in_pairs_within_3.24_A_per_nm2": {"Ru–Ru": -19.3}, "shortest_distances_A": {"Ru–Ru": {"here": 2.38, "in_the_bulk": 2.64}}, "roomiest_hole's_distance_to_its_atoms_A": {"here": 2.19, "in_the_bulk": 1.89}}}, "structure": {"repeat_in_the_plane_A": [[9.7382, 0.0, 0.0], [0.3638, 10.6345, 0.0]], "lower_crystal": {"fills_the_heights_below_A": -0.13, "vectors_A": [[9.7382, 0.0, 0.0], [0.3638, 10.6345, 0.0], [1.1266, -2.4437, 0.2608]], "atoms_A": [["Ru", 5.617, 1.09, -0.022], ["Ru", 4.123, 0.629, 2.108]]}, "atoms_between_A": [["Ru", 5.616, 1.088, -0.021], ["Ru", 4.486, 9.546, 0.021], ["Ru", 7.105, 9.276, 0.234], ["Ru", 5.613, 7.1, 0.285], ["Ru", 8.231, 6.831, 0.502], ["Ru", 6.734, 4.658, 0.549], ["Ru", 9.359, 4.392, 0.766], ["Ru", 7.853, 2.219, 0.804], ["Ru", 0.75, 1.956, 1.023], ["Ru", 9.347, 10.405, 1.06], ["Ru", 2.243, 10.137, 1.287], ["Ru", 0.742, 7.957, 1.312], ["Ru", 3.367, 7.702, 1.543], ["Ru", 1.873, 5.519, 1.588], ["Ru", 4.498, 5.251, 1.817], ["Ru", 3.0, 3.082, 1.85], ["Ru", 5.611, 2.813, 2.059], ["Ru", 4.13, 0.63, 2.116], ["Ru", 6.733, 0.368, 2.316], ["Ru", 5.617, 8.827, 2.371], ["Ru", 8.231, 8.545, 2.578], ["Ru", 6.747, 6.373, 2.639], ["Ru", 9.363, 6.107, 2.836], ["Ru", 7.876, 3.928, 2.912], ["Ru", 0.766, 3.676, 3.117], ["Ru", 8.986, 1.499, 3.123], ["Ru", 1.893, 1.223, 3.334], ["Ru", 0.759, 9.671, 3.405], ["Ru", 3.383, 9.414, 3.629], ["Ru", 1.864, 7.245, 3.67], ["Ru", 4.499, 6.98, 3.857], ["Ru", 2.986, 4.806, 3.96], ["Ru", 5.612, 4.523, 4.168], ["Ru", 4.093, 2.333, 4.225], ["Ru", 6.714, 2.072, 4.42], ["Ru", 5.566, 10.525, 4.505], ["Ru", 8.211, 10.283, 4.629], ["Ru", 6.729, 8.096, 4.748], ["Ru", 9.368, 7.821, 4.918], ["Ru", 7.883, 5.65, 4.997], ["Ru", 9.015, 3.26, 5.24], ["Ru", 0.773, 5.415, 5.242], ["Ru", 0.368, 0.767, 5.315], ["Ru", 1.875, 2.942, 5.545], ["Ru", 1.903, 8.973, 5.751], ["Ru", 2.921, 0.52, 5.877], ["Ru", 3.03, 6.557, 5.945], ["Ru", 4.518, 8.706, 6.092], ["Ru", 5.61, 6.276, 6.194], ["Ru", 4.156, 4.037, 6.306], ["Ru", 6.806, 3.774, 6.507], ["Ru", 7.898, 1.355, 6.576], ["Ru", 5.244, 1.609, 6.602], ["Ru", 9.355, 9.545, 6.843], ["Ru", 6.722, 9.843, 6.851], ["Ru", 7.885, 7.366, 7.077], ["Ru", 0.858, 7.171, 7.291], ["Ru", 9.027, 4.991, 7.402], ["Ru", 1.916, 4.671, 7.503], ["Ru", 0.658, 1.239, 7.688], ["Ru", 3.03, 2.187, 7.859], ["Ru", 4.037, 5.826, 8.199], ["Ru", 4.199, 10.273, 8.22], ["Ru", 6.6, 5.498, 8.411], ["Ru", 1.5, 9.586, 8.53], ["Ru", 5.758, 8.109, 8.604], ["Ru", 5.252, 3.418, 8.622], ["Ru", 6.635, 0.962, 8.72], ["O", 8.647, 1.368, 8.827], ["Ru", 8.0, 3.27, 8.975], ["Ru", 8.224, 9.085, 9.015], ["Ru", 0.909, 3.288, 9.177], ["Ru", 3.2, 7.947, 9.347], ["Ru", 0.496, 7.396, 9.714], ["Ru", 4.573, 1.499, 10.019], ["Ru", 7.755, 6.814, 10.037], ["Ru", 2.085, 0.939, 10.041], ["Ru", 5.066, 6.115, 10.399], ["Ru", 2.395, 5.494, 10.411], ["Ru", 9.181, 0.302, 10.454], ["Ru", 9.491, 5.007, 10.642], ["Ru", 6.85, 10.33, 10.791], ["Ru", 4.294, 9.719, 10.895], ["Ru", 6.873, 4.337, 10.951], ["Ru", 1.676, 9.21, 11.116], ["Ru", 4.283, 3.777, 11.239], ["Ru", 1.722, 3.193, 11.502], ["Ru", 8.806, 8.651, 11.517], ["Ru", 8.766, 2.612, 11.689], ["Ru", 6.163, 8.008, 11.708], ["Ru", 3.504, 7.406, 11.945], ["Ru", 6.176, 1.996, 12.021], ["Ru", 0.922, 6.789, 12.212], ["Ru", 3.498, 1.356, 12.284], ["Ru", 0.916, 0.797, 12.509], ["Ru", 8.017, 6.192, 12.512], ["Ru", 8.024, 0.214, 12.787], ["Ru", 5.392, 5.584, 12.832], ["Ru", 2.788, 5.011, 12.979], ["Ru", 5.744, 10.213, 13.081], ["Ru", 0.162, 4.408, 13.212], ["Ru", 3.149, 9.643, 13.299], ["Ru", 7.286, 3.811, 13.505], ["Ru", 0.548, 9.048, 13.602], ["Ru", 4.651, 3.218, 13.777], ["Ru", 7.646, 8.436, 13.84], ["Ru", 2.028, 2.631, 14.076], ["Ru", 5.024, 7.842, 14.094], ["Ru", 9.161, 2.049, 14.319], ["Ru", 2.405, 7.239, 14.338], ["Ru", 6.531, 1.444, 14.564], ["Ru", 9.529, 6.648, 14.578], ["Ru", 3.91, 0.849, 14.854], ["Ru", 6.905, 6.063, 14.88], ["Ru", 1.284, 0.257, 15.078], ["Ru", 4.272, 5.462, 15.162], ["Ru", 8.773, 10.291, 15.358], ["Ru", 1.657, 4.88, 15.377]], "upper_crystal": {"fills_the_heights_above_A": 15.507, "vectors_A": [[-9.7382, 0.0, 0.0], [-0.3638, -10.6345, 0.0], [-2.6212, -0.5951, 0.2604]], "atoms_A": [["Ru", 1.66, 4.875, 15.398], ["Ru", 2.036, 2.633, 14.053]]}}, "run_times": ["relaxations of the guest in the boundary's holes, on the learned potential PET-MAD (234 atoms): 521 s on 32 vCPUs (Intel Xeon).", "r²SCAN relaxation of the boundary with its guest, in our DFT code (234 atoms): 22 s on one H200.", "r²SCAN single points of the grains' perfect crystals, in our DFT code, 2 runs (2 atoms): 8 to 21 s each on one H200.", "r²SCAN relaxation of the clean boundary, in our DFT code (232 atoms): 12 s on one H200.", "relaxations of the guest in the perfect crystal's holes, on the learned potential PET-MAD (145 atoms): 95 s on 16 vCPUs (Intel Xeon).", "r²SCAN relaxation of the guest in the perfect crystal, in our DFT code, 3 runs (144 to 145 atoms): 184 to 344 s each on 16 vCPUs (AMD EPYC).", "r²SCAN single point of the perfect supercell, in our DFT code (144 atoms): 56 s on 16 vCPUs (AMD EPYC).", "r²SCAN single point of the guest in the perfect crystal, in our DFT code (145 atoms): 90 s on one H200.", "r²SCAN single point of the perfect supercell, in our DFT code (144 atoms): 72 s on one H200.", "PBEsol relaxation of the bulk, in our DFT code (2 atoms): 8 s on 16 vCPUs (AMD EPYC).", "PBEsol single point of the guest in the perfect crystal, in our DFT code (145 atoms): 56 s on one H200.", "PBEsol single point of the perfect supercell, in our DFT code (144 atoms): 40 s on one H200.", "RPBE relaxation of the bulk, in our DFT code (2 atoms): 9 s on 16 vCPUs (AMD EPYC).", "RPBE single point of the guest in the perfect crystal, in our DFT code (145 atoms): 57 s on one H200.", "RPBE single point of the perfect supercell, in our DFT code (144 atoms): 44 s on one H200.", "r²SCAN single point of the bicrystal with its guests, in our DFT code (234 atoms): 181 s on one H200.", "PBEsol single point of the bicrystal with its guests, in our DFT code (234 atoms): 88 s on one H200.", "PBEsol single points of the grains' perfect crystals, in our DFT code (2 atoms): 9 s on one H200.", "RPBE single point of the bicrystal with its guests, in our DFT code (234 atoms): 49 s on one H200.", "RPBE single points of the grains' perfect crystals, in our DFT code (2 atoms): 10 s on one H200.", "r²SCAN single point of the bicrystal, in our DFT code (232 atoms): 176 s on one H200.", "PBEsol single point of the bicrystal, in our DFT code (232 atoms): 81 s on one H200.", "RPBE single point of the bicrystal, in our DFT code (232 atoms): 50 s on one H200.", "r²SCAN transmission in our DFT code, 2 runs (349 to 350 atoms): 325 to 332 s each on one H200.", "PBEsol transmission in our DFT code, 2 runs (349 to 350 atoms): 302 to 306 s each on one H200.", "LAK transmission in our DFT code, 2 runs (349 to 350 atoms): 371 to 375 s each on one H200.", "r²SCAN relaxation of the boundary with its guests taken out again, in our DFT code (232 atoms): 18 s on one H200."]}